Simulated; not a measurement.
{"formula": "As2S3", "space_group": "P2_1/c", "property": "point defect", "of": {"defect": "As on S's site", "site": ["S", "4e", 0.0569, 0.7061, 0.1224]}, "method": {"name": "r²SCAN+rVV10 supercell at one k-point, searched from several starting structures in PBEsol, corrected for its size, and set against HSE06's band edges", "program": "VASP 6.6.1, with our DFT code for the band edges and the permittivity, and pydefect 0.10.1 for the correction", "known_error": "This sort of defect wasn't checked systematically, but donors' levels deeper than 0.1 eV were 0.4 eV from measured ones on average, and anion vacancies' 0.6 eV; formation energies were 0.5 eV off for Schottky and Frenkel pairs, nearly all in halides, and a like calculation of neutral oxygen vacancies was 0.8 eV off."}, "notes": ["Charges from +3 to −1 were calculated, in a supercell of 60 atoms whose images lie 9.6 Å apart. There, at one mean-value k-point, away from Γ, VASP relaxed 15 defect structures with PBEsol, and then, with r²SCAN+rVV10, the best at each charge that the defect held. A relaxation stops, often at its first step in the second functional, once it is predicted to gain under 4 meV more in the first or 8 meV in the second, and that gain is counted. One that runs out of steps may have up to 50 meV left. The size correction (after Kumagai and Oba) uses a static permittivity of 5.7 to 12.7 by axis. Of three sites it is on the one that is lowest at a charge of −1, by 0.00 and 0.28 eV in PBEsol. Its other charges were started only there, and on another site its levels may differ.", "The remaining notes are on the crystal's structure and ground state.", "The gap in r²SCAN+rVV10 is typically 20 to 30% too narrow, by our tests."], "caution": "Some of these results are doubtful; see the notes after them.", "structure": {"cell": {"a": 4.28, "b": 9.634, "c": 12.196, "beta": 110.07}, "sites": [["As", "4e", 0.0992, 0.3075, 0.2342], ["As", "4e", 0.3762, 0.179, 0.0129], ["S", "4e", 0.0569, 0.7061, 0.1224], ["S", "4e", 0.1672, 0.1028, 0.1517], ["S", "4e", 0.3865, 0.6222, 0.9007]], "relaxed_in": "r²SCAN+rVV10", "starting_structure": "a measured one from the Crystallography Open Database"}, "values": {"host_band_gap_eV": 2.72, "stable_charges": [3, 1, 0, -1], "further_charges_may_be_stable": true, "transition_levels": [{"charges": "+3/+1", "above_valence_band_eV": 0.39, "below_conduction_band_eV": 2.33}, {"charges": "+1/0", "above_valence_band_eV": 0.48, "below_conduction_band_eV": 2.24}, {"charges": "0/-1", "above_valence_band_eV": 1.39, "below_conduction_band_eV": 1.34}], "formation_energy_with_fermi_level_at_valence_band_top_eV": {"+3": -0.08, "+2": 0.39, "+1": 0.71, "0": 1.19, "-1": 2.57}, "formation_energy_with_fermi_level_in_mid_gap_eV": 1.19, "growth_for_these_energies": {"favours_the_defect": "most", "chemical_potentials_from_elements_at_0_K_eV": {"As": -0.12, "S": -0.21}, "in_equilibrium_with": ["solid As₄S₄ from the Materials Project"]}, "opposite_growth": {"chemical_potentials_from_elements_at_0_K_eV": {"As": -0.43, "S": 0.0}, "in_equilibrium_with": ["elemental S"], "adds_to_formation_energy_eV": 0.52}, "unpaired_electrons": {"+3": 0, "+1": 0, "0": 1, "-1": 0}, "capture_of_a_carrier": {"charge_before": -1, "captures": "hole", "zero_phonon_line_eV": 1.39, "relaxation_energy_eV": 0.23, "mean_phonon_energy_meV": 26, "huang_rhys_factor": 9.0, "classical_barrier_to_nonradiative_capture_eV": 1.42, "emission_peak_if_radiative_eV": 1.15, "emission_width_at_300_K_eV": 0.27}}, "ground_state": {"method": "r²SCAN+rVV10", "program": "our DFT code", "energy_above_hull_meV_per_atom": 0, "magnetic_order": "none"}, "notes_on_the_results": {"notes": ["Aligned by the mean electrostatic potential, HSE06's valence-band top lies 0.35 eV below r²SCAN+rVV10's, and its conduction-band bottom 0.29 eV above r²SCAN+rVV10's, whose gap is 2.09 eV with the supercell's settings. Unless it is said below, a deep level stays put while those edges move, so its depth changes by that edge's shift.", "The level (+3/+1) takes more than one electron at once, but there the charge +2 lies 0.08 eV higher, so near that a negative U isn't shown.", "At a charge of −1, it has 2 As at 2.45 Å, where S had 2 As at 2.30 Å, and lies 0.3 Å off the site. At a charge of 0, with one unpaired electron and 64% of the atoms' spin on one As, it has 2 As at 2.49 Å, where S had 2 As at 2.30 Å. At a charge of +1, it has 1 S at 2.30 Å and 2 As at 2.49 to 2.56 Å, where S had 2 As at 2.30 Å, and lies 0.3 Å off the site, and one S atom has moved 0.8 Å towards the defect's site. At a charge of +3, it has 2 S at 2.20 to 2.39 Å and 1 As at 2.53 Å, where S had 2 As at 2.30 Å, and lies 1.1 Å off the site, and one As atom has moved 0.9 Å away from the defect's site.", "At a charge of −1 the defect can capture a hole from the valence-band top, which frees 1.39 eV. The atoms then move, by 3.0 amu^½ Å in mass-weighted distance, and give 0.23 eV to phonons, so the emission peaks at 1.15 eV. Of that relaxation, 0.06 eV is the correction for the cell's size, mostly for the ions' polarisation beyond it. The motion and its forces are only those within the cell. By the forces that set off that motion, the phonons' mean energy is 26 meV, and so the Huang–Rhys factor is 9.0. That makes the band 0.18 eV wide at half its height in the cold, and 0.27 eV at 300 K. The two states' parabolas cross 1.4 eV up, which is the classical barrier to capture without light. Any error in HSE06's gap passes into these energies. Stiff modes rule the phonons' mean energy, so the Huang–Rhys factor is a lower bound. In our tests in GaN, this method's emission peaks were 0.15 to 0.9 eV too low.", "With the Fermi level less than 0.03 eV above the valence-band top, or less than 0.15 eV below the conduction-band bottom, its energy is below zero, so it would form until it had pushed the Fermi level back.", "Only the nearest neighbours are listed, so longer bonds may be left out. HSE06 often makes so wide a gap too narrow, by a few tenths of an eV or, in the widest, by over 2 eV, so levels may lie further from one edge or both than is given, and one just inside the true gap may be missed. The edges' error also passes into the formation energies of charged states, and of those with a shallow or localised carrier."]}, "run_times": {"this_property": ["Our DFT code, r²SCAN single point (20 atoms, 20 k-points): 9 s on 4 vCPUs (AMD EPYC).", "Our DFT code, r²SCAN single point (20 atoms, 84 k-points): 10 s on 16 vCPUs (AMD EPYC).", "Our DFT code, r²SCAN single point with band energies, 4 runs (20 atoms): from 6 s (20 k-points, bands at 37 k-points) to 14 s (20 k-points, bands at 72 k-points) on 16 vCPUs (AMD EPYC), summing to 38 s.", "Our DFT code, HSE06 single point with band energies (20 atoms, 24 k-points, bands at 1 k-point): 3.0 min on 16 vCPUs (AMD EPYC).", "Our DFT code, r²SCAN DFPT Γ-point phonons, permittivity and Born charges with their ground state (20 atoms, 45 k-points, 45-point k-mesh for the density and further k-points of its own for the field's response): 2.1 min on 16 vCPUs (AMD EPYC).", "pydefect, finite-size charge corrections, 17 runs: 2 to 3 s each on 4 vCPUs (AMD EPYC), summing to 45 s.", "Its runs, timed or not, include those on the perfect crystal, and any on an element, but not those behind its hull of competing phases."]}}